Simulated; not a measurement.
{"formula": "Ba2Y2Mn4O11", "space_group": "Cmmm", "property": "refractive index and optical absorption", "method": {"name": "r²SCAN+U by independent particles, moved to HSE06's gap, without excitons, local fields, phonons or spin–orbit coupling", "program": "dft", "known_error": "We have no test on magnets, and in our tests on 54 other crystals with direct gaps over 1.2 eV, it missed the refractive index measured below the gap by 3% on average."}, "notes": ["In a magnet one shift for all transitions is crude, and those within an ion's own shell, which colour many such crystals, are missing.", "The onsets share the error of HSE06's gap. In our tests on 44 magnetic insulators of 3d metals, HSE06 missed the measured gap, mostly an edge of absorption, by 0.7 eV on average, and was usually too wide.", "The remaining notes are on the crystal's structure and ground state.", "In our tests on oxides, the gap in r²SCAN with a U missed measured ones by 0.5 eV on average, and was about as often too wide as too narrow.", "r²SCAN+U can choose the wrong magnetic order, or give one to a crystal that really has none."], "structure": {"cell": {"a": 8.126, "b": 15.202, "c": 3.786}, "sites": [["Ba", "4e", 0.25, 0.25, 0], ["Y", "4g", 0.2735, 0, 0], ["Mn", "4j", 0, 0.1113, 0.5], ["Mn", "4j", 0, 0.3758, 0.5], ["O", "2c", 0.5, 0, 0.5], ["O", "4i", 0, 0.0906, 0], ["O", "4i", 0, 0.3865, 0], ["O", "4j", 0, 0.2516, 0.5], ["O", "8q", 0.2324, 0.0991, 0.5]], "relaxed_in": "r²SCAN+U (U = 1.7 eV on Mn)", "starting_structure": "a calculated one from the Materials Project"}, "values": {"refractive_index_at_long_wavelengths": 2.23, "electronic_permittivity": 4.97, "refractive_index_at_589_nm": 2.35, "refractive_index_at_589_nm_by_polarisation": {"along a": 2.49, "along b": 2.29, "along c": 2.27}, "birefringence_at_long_wavelengths": 0.102, "birefringence_at_589_nm": 0.213, "abbe_number": 10, "onset_of_direct_absorption_at_1_per_μm_eV": 3.0, "onset_above_band_gap_eV": 0.18, "onset_of_direct_absorption_at_10_per_μm_eV": 3.11, "direct_absorption_at_589_nm_per_μm": 0, "efficiency_of_an_ideal_solar_cell_0.5_μm_thick_by_direct_absorption_percent": 4.2}, "ground_state": {"method": "r²SCAN+U", "program": "dft", "energy_above_hull_meV_per_atom": 20, "magnetic_order": "antiferromagnetic"}, "notes_on_the_results": {"notes": ["Every transition is moved up by 1.36 eV, which makes the least direct gap 3.00 eV, as in HSE06. The band gap in HSE06 is 2.82 eV, and without phonons nothing is absorbed between the two.", "The transition across r²SCAN+U's least direct gap is weak: its Kane energy 2|p|²/m is 0.12 eV, as a mean over polarisations (0.33 along a, 0.01 along b and 0.00 along c). That is summed over the 2 transitions within about 0.03 eV of the lowest. The first transition at that point whose mean Kane energy is 1 eV or more lies 0.90 eV higher.", "Some polarisation reaches 1 per μm at 3.00 eV, and at 3.16 eV all of them do, a spread of 0.16 eV. By axis, it is first reached at 3.00 eV along a, 3.16 eV along b and 3.03 eV along c.", "Up to 10 eV, the mean ε₂, smoothed by 0.1 eV, has peaks of 3.7 at 3.3 eV, 3.5 at 4.6 eV and 5.1 at 7.1 eV.", "Sunlight (AM1.5G) offers 2.9 mA/cm² above the band gap of 2.82 eV, of which a film 500 nm thick on a mirror, with no reflection at its front, absorbs 1.8 by direct transitions. With only the radiative loss of a perfect absorber with that gap, a film's efficiency would be 4.2%."]}, "run_times": {"this_property": ["HSE06 single point with band energies (38 atoms, 16 k-points, bands at 5 k-points, spin-polarised): 92 s on 16 vCPUs (AMD EPYC).", "r²SCAN+U single point with independent-particle optics (38 atoms, 96 k-points, 48-point k-mesh for the optics, 353 bands, k·p interpolation between the k-points, spin-polarised): 3.4 min on 16 vCPUs (AMD EPYC).", "r²SCAN+U single point with independent-particle optics (38 atoms, 96 k-points, 1 k-point for the optics, 132 empty bands, spin-polarised): 56 s on 16 vCPUs (AMD EPYC).", "Together these used 94 vCPU-minutes."]}}